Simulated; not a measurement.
{"formula": "CuZn2Ga", "space_group": "P4/mmm", "property": "optical response and colour of a metal", "method": {"name": "r²SCAN", "program": "dft", "known_error": "In our tests on 21 metals, its reflectance near 633 nm missed the measured one by 4 percentage points in the median, but by 19 to 28 in copper, TiN and AuAl₂, and in an earlier test by 38 in VN."}, "notes": ["The spectrum is that of independent particles, without local fields or spin–orbit coupling. The free electrons' damping isn't calculated, but taken as 0.1 eV. The transitions between bands are smeared by 0.1 eV, and their lifetimes, which would smooth peaks and dips, are left out.", "A reflectance is a flat surface's at normal incidence, and the colour is that of its mirror reflection in daylight. They and ε are means over polarisations. The film is free-standing and has that mean ε, and the sunlight is AM1.5G. The sphere is far smaller than the wavelength, and a value for a range is a mean over photon energy. The dip is the lowest clear local minimum from 390 to 750 nm, and its place is only rough.", "r²SCAN puts the filled d bands of Cu too high, so any transitions from them begin too low, in a true metal by some tenths of an eV.", "The lowest plasmon is taken as the first energy at which ε₁ rises through zero with an ε₂ under 2, or under 5 if that zero is sharp. The strongest peak of energy loss can lie far higher. Over 8 eV ε₁ often grazes zero, so the plasmon can be many eV wide, and another zero could have counted. Its energy hasn't been tested against measurement."], "values": {"unscreened_plasma_energy_of_free_electrons_eV": 8.98, "least_unscreened_plasma_energy_over_polarisations_eV": 6.92, "polarisation_of_plasmon_and_onset": "across c", "lowest_plasmon_eV": 13.02, "interband_onset_eV": null, "reflectance_percent": {"450 nm": 74, "550 nm": 71, "633 nm": 74, "650 nm": 74}, "permittivity_at_633_nm": {"ε1": -12, "ε2": 17}, "dip_in_reflectance": {"wavelength_nm": 540, "reflectance_percent": 71}, "interband_ε2": {"0.5 eV": 100, "0.75 eV": 70, "1 eV": 34, "1.25 eV": 20, "1.5 eV": 18, "2 eV": 17, "3 eV": 17, "5 eV": 3.8}, "plasmonic_quality_−ε1/ε2_at_633_nm": 0.71, "colour_CIELAB": {"L*": 88, "a*": 1, "b*": -2, "C*": 2}, "sunlight_absorbed_by_an_opaque_piece_percent": 21, "daylight_through_a_10_nm_film_percent": 17, "width_of_hyperbolic_range_eV": 0.0, "absorption_of_a_small_sphere_in_water_um2_per_um3": {"400 to 700 nm": 7.6, "700 to 1350 nm": 2.5}, "mean_interband_ε2_from_800_to_2500_nm": 45}, "structure": {"cell": {"a": 3.31, "c": 5.153}, "sites": [["Cu", "1a", 0, 0, 0], ["Zn", "2h", 0.5, 0.5, 0.2408], ["Ga", "1b", 0, 0, 0.5]], "relaxed_in": "r²SCAN", "starting_structure": "a calculated one from the Alexandria database"}, "ground_state": {"method": "r²SCAN", "program": "dft", "energy_above_hull_meV_per_atom": 97, "magnetic_order": "none"}, "notes_on_the_results": {"notes": ["The free electrons' plasma energy is 8.98 eV (9.9 across c and 6.9 along c). The plasmon is given for light polarised across c, where the crystal conducts best. With the transitions between bands, the lowest plasmon lies at 13.02 eV, where that polarisation's ε₁ rises through zero and ε₂, with the free electrons' part, is 0.71.", "Up to 8 eV, the mean ε₂ of the transitions between bands has a local peak of 25 at 2.4 eV. For light polarised across c, the ε₂ of the transitions between bands is already over 1 at 0.3 eV, the lowest energy that is looked at, so no onset is given. A clear window, in which it stays under 1 just above the plasmon, is looked for only where the plasmon lies under 5 eV.", "At 633 nm, by axis, ε is −26 + 13i across c and 14 + 25i along c. Depending on the polarisation, it reflects 84% across c and 52% along c, a contrast of 32 points.", "The absorption of a small sphere of it in water has no strong, clear peak between 0.5 and 5 eV, but rises to 80 μm² per μm³ by 5 eV. The sphere's plasmon needs ε₁ near −3.5 and a small ε₂.", "From 1.24 eV to 2.45 eV, ε₁ is negative for one polarisation and positive for another. But to count as hyperbolic it has to be larger in size than ε₂ in both, and no such range is 0.05 eV wide. Within that stretch it comes nearest at 1.92 eV, where ε is −27 + 13i across c and 14 + 23i along c."]}, "run_times": {"this_property": ["r²SCAN single point with independent-particle optics (4 atoms, 972 k-points, 486-point k-mesh for the optics, 50 bands, k·p interpolation between the k-points): 42 s on 4 vCPUs (Intel Xeon)."]}}